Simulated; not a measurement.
{"formula": "GaN", "crystal": "GaN", "space_group": "P6_3mc", "property": "how much a point defect lowers the lattice thermal conductivity", "of": {"defect": "Li between the atoms", "charge": 1, "unpaired_electrons": 0, "masses_amu": {"Li": 6.9}, "1e20_per_cm3_as_percent_of_the_atoms": 0.11}, "series": ["Defects between the atoms in GaN, at a charge of +1, as scatterers of heat", "Li between the atoms in GaN, at each charge, as a scatterer of heat", "Li between the atoms in different crystals, at a charge of +1, as a scatterer of heat"], "method": {"programs": "VASP 6.6.1 for the forces, phono3py 4.13 for three-phonon scattering and the Boltzmann equation, FourPhonon 1.3 for four-phonon scattering, and our own scripts for the sum over the three lowest branches, isotope scattering (by Tamura's formula), relaxations, force constants and T-matrix", "steps": ["The defect's spin and starting structure were taken from a separate search of ours in VASP, among several structures. By that search's energies in r²SCAN, set against HSE06's band edges, this is its stable charge for Fermi levels from 0 to 3.19 eV above the valence-band top, in a gap of 3.21 eV.", "It was relaxed in r²SCAN in supercells of 72 and 192 sites, and from r²SCAN's structure in HSE06 and in PBEsol in 72, each at that method's own lattice constants, in a uniform background charge. Since one k-point can distort a defect in the small supercell, r²SCAN relaxed it there with 3 symmetric ones, and the force that one alone then leaves was taken out of the other two methods' relaxations. Its distances and stretching constants are given for the large supercell in r²SCAN, and for the small one in the other two.", "In each of those, force constants were calculated for the guest and its first neighbours, and for any far-moved or spin-bearing atoms and their neighbours, by moves of ±0.02 Å, with symmetry used for equivalent atoms. In r²SCAN's small supercell that was done for the nearest 13 atoms, out to about the second neighbours, and every method takes the outer ones' part from there. HSE06 and PBEsol take the change from the small supercell to the large one from r²SCAN. Further out, to about 9 Å, the change in the force constants comes from the defect's strain and the pure crystal's third-order constants.", "Each phonon's rate of scattering is the T-matrix's, which holds to all orders for one defect in an endless crystal (after Mingo and others, 2010). It's averaged over the defect's orientations, multiplied by the concentration, and added to the phonon's other rates. A rate that is given for a frequency is a weighted mean over the phonons within about 12% of it, each scaled to it as the fourth power (or within about 20% and as the square, for the pure crystal's). So near a sharp resonance it can be far from the rate at that very frequency. Mass and bonds interfere, so their separate parts don't add up to the whole. A resonance here is a frequency at which one scattering channel's phase shift rises through an odd multiple of π/2, where that channel scatters as strongly as it can. It may be sharp or very broad, and is counted only if the shift goes on by at least 0.1π before it falls back. The shifts are found with the crystal's spectrum smoothed over about 0.2% of its highest frequency, so a resonance that needs a sharper feature of that spectrum, such as a flat band's edge, isn't counted. In 200 tests on coarser grids of frequencies and wavevectors, 96% gave the same result within 3%. In the others the lowest resonance moved by up to 60%, or was found on only one grid.", "The pure crystal was relaxed in each method, at 0 K and with no thermal expansion. HSE06's was relaxed in r²SCAN with the hybrid's change in the forces and stress added, as found in a supercell of 72 atoms.", "Its harmonic force constants come from moving each atom by ±0.02 Å, in r²SCAN in a supercell of 192 atoms. HSE06's and PBEsol's are those, plus the method's own difference from r²SCAN in 72 atoms. Each supercell has one k-point, away from Γ, and a cutoff of 420 eV. The dipoles' long-range part has VASP's Born charges in PBEsol, and the electronic permittivity in r²SCAN from our DFT code. It's multiplied by 1.05 in HSE06 and 0.91 in PBEsol, as fitted to their distant force constants.", "Its third- and fourth-order constants were fitted to the forces in small, randomly shaken supercells, in r²SCAN and in PBEsol. HSE06 has no fit of its own. It takes r²SCAN's, with the third order multiplied by 0.99, the ratio of the two methods' cubic forces in one shaken supercell.", "The conductivity is the lattice's alone, with three-phonon, four-phonon and natural isotope scattering, and is a mean over directions unless one is named. Relaxation times were summed over a mesh of 10,935 wavevectors, except in the three lowest branches, which our own script summed over 6,000 distinct ones that crowd towards Γ. There the three- and four-phonon rates are interpolated, with the three-phonon ones near Γ calculated on meshes two and four times as fine. For longer waves than were calculated, both are taken to fall as the square of the frequency. What the full solution of the Boltzmann equation adds to the relaxation times' result was taken from a mesh of 2,025 wavevectors, and the tunnelling between branches was added."], "known_error": "This method missed our pass mark against measurements at 300 K. For 11 impurities that give few free carriers, r²SCAN's added thermal resistivity is typically off by a factor of 1.6, either way, where the mark was 1.5. The worst three are off by 2.5 to 3, and the conductivity itself typically by 22%. Of 21 pairs of their samples that differ clearly, 15 are in the right order. A twelfth impurity gave no result. No interstitial is in that check. It's much worse for dopants that give free carriers. For five in Si, 3C-SiC and GaN, the measured added resistivity is typically four times r²SCAN's, and can be far more, probably because the carriers' own scattering is left out. So these values aren't those of a crystal with that many free carriers. The change in the force constants is cut off beyond the nearest atoms, in every method alike. Against r²SCAN's own forces for a frozen sound wave, on ten dopants, that put the bonds' part of the scattering off by about 10% in the middle of the acoustic band, and by a typical factor of 1.5 (2.7 at worst) at the lowest frequencies tested, either way. Against published calculations of 12 defects, r²SCAN's added resistivity is within 40% for nine. For three shallow dopants it's about two to four times smaller than theirs, which we haven't explained."}, "results": {"r²SCAN": {"mean_conductivity_at_300_K_without_free_carriers_W_per_m_K": {"pure": 236, "1e17 per cm³": 236, "1e18 per cm³": 234, "1e19 per cm³": 219, "1e20 per cm³": 158, "1e21 per cm³": 80.9}, "defects_per_cm3_that_lower_it_by": {"a tenth": 1.4e+19, "half": 3.1e+20}, "with_1e20_defects_per_cm3": {"fall_at_300_K_percent": 33, "added_thermal_resistivity_at_300_K_m_K_per_kW": 2.1, "conductivity_at_300_K_with_part_of_the_scattering_W_per_m_K": {"the change of the bonds alone, as if the guest had no mass": 160}, "other_conductivities_W_per_m_K": {"across c, at 300 K": {"pure": 234, "with_defects": 156}, "along c, at 300 K": {"pure": 241, "with_defects": 162}, "at 200 K": {"pure": 388, "with_defects": 253}, "at 400 K": {"pure": 169, "with_defects": 117}, "at 600 K": {"pure": 106, "with_defects": 78.4}, "with boundaries that limit free paths to 20 nm, at 300 K": {"pure": 21.3, "with_defects": 17.2}, "with boundaries that limit free paths to 100 nm, at 300 K": {"pure": 61.5, "with_defects": 40.8}, "with boundaries that limit free paths to 1000 nm, at 300 K": {"pure": 147, "with_defects": 88.2}}, "below_which_half_of_the_heat_is_carried_by_relaxation_times_at_300_K": {"frequency_THz": {"pure": 3.5}, "free_path_nm": {"pure": 350}}, "mean_scattering_rates_of_phonons_at_300_K_per_ns": {"1 THz": {"by_the_defects": 0.02, "by_their_bonds_alone": 0.02, "in_the_pure_crystal": 1.3}, "1.5 THz": {"by_the_defects": 0.11, "by_their_bonds_alone": 0.1, "in_the_pure_crystal": 2.2}, "2 THz": {"by_the_defects": 0.37, "by_their_bonds_alone": 0.35, "in_the_pure_crystal": 3.9}, "3 THz": {"by_the_defects": 2.4, "by_their_bonds_alone": 2.3, "in_the_pure_crystal": 12}, "4 THz": {"by_the_defects": 16, "by_their_bonds_alone": 15, "in_the_pure_crystal": 30}, "6 THz": {"by_the_defects": 58, "by_their_bonds_alone": 54, "in_the_pure_crystal": 27}}}, "lowest_resonance": "none up to 8 THz, below which over 90% of the pure crystal's heat is carried", "the_guest's_neighbours": [{"to": "3 N", "distance_Å": 1.95, "stretching_constant_eV_per_Å2": 2.7}, {"to": "3 Ga", "distance_Å": 2.32, "stretching_constant_eV_per_Å2": 4.3}, {"to": "3 Ga", "distance_Å": 2.4, "stretching_constant_eV_per_Å2": 3.4}, {"to": "3 N", "distance_Å": 2.58, "stretching_constant_eV_per_Å2": -0.9}], "principal_stiffnesses_against_moving_that_atom_alone_eV_per_Å2": {"Li": [5.7, 8.9, 8.9]}}, "HSE06": {"mean_conductivity_at_300_K_without_free_carriers_W_per_m_K": {"pure": 234, "1e17 per cm³": 234, "1e18 per cm³": 233, "1e19 per cm³": 218, "1e20 per cm³": 160, "1e21 per cm³": 83.5}, "defects_per_cm3_that_lower_it_by": {"a tenth": 1.5e+19, "half": 3.5e+20}, "with_1e20_defects_per_cm3": {"fall_at_300_K_percent": 32, "added_thermal_resistivity_at_300_K_m_K_per_kW": 2.0, "conductivity_at_300_K_with_part_of_the_scattering_W_per_m_K": {"the change of the bonds alone, as if the guest had no mass": 162}, "other_conductivities_W_per_m_K": {"across c, at 300 K": {"pure": 235, "with_defects": 159}, "along c, at 300 K": {"pure": 234, "with_defects": 160}, "at 200 K": {"pure": 390, "with_defects": 258}, "at 400 K": {"pure": 167, "with_defects": 117}, "at 600 K": {"pure": 104, "with_defects": 78.2}, "with boundaries that limit free paths to 20 nm, at 300 K": {"pure": 21.5, "with_defects": 17.3}, "with boundaries that limit free paths to 100 nm, at 300 K": {"pure": 60.9, "with_defects": 40.5}, "with boundaries that limit free paths to 1000 nm, at 300 K": {"pure": 144, "with_defects": 87.3}}, "below_which_half_of_the_heat_is_carried_by_relaxation_times_at_300_K": {"frequency_THz": {"pure": 3.4}, "free_path_nm": {"pure": 370}}, "mean_scattering_rates_of_phonons_at_300_K_per_ns": {"1 THz": {"by_the_defects": 0.019, "by_their_bonds_alone": 0.019, "in_the_pure_crystal": 1.2}, "1.5 THz": {"by_the_defects": 0.1, "by_their_bonds_alone": 0.1, "in_the_pure_crystal": 2.1}, "2 THz": {"by_the_defects": 0.35, "by_their_bonds_alone": 0.34, "in_the_pure_crystal": 3.9}, "3 THz": {"by_the_defects": 2.2, "by_their_bonds_alone": 2.1, "in_the_pure_crystal": 12}, "4 THz": {"by_the_defects": 14, "by_their_bonds_alone": 13, "in_the_pure_crystal": 30}, "6 THz": {"by_the_defects": 60, "by_their_bonds_alone": 56, "in_the_pure_crystal": 29}}}, "lowest_resonance": "none up to 8 THz, below which over 90% of the pure crystal's heat is carried", "the_guest's_neighbours": [{"to": "3 N", "distance_Å": 1.95, "stretching_constant_eV_per_Å2": 2.7}, {"to": "3 Ga", "distance_Å": 2.32, "stretching_constant_eV_per_Å2": 4.4}, {"to": "3 Ga", "distance_Å": 2.39, "stretching_constant_eV_per_Å2": 3.5}, {"to": "1 N", "distance_Å": 2.58, "stretching_constant_eV_per_Å2": -1.0}], "principal_stiffnesses_against_moving_that_atom_alone_eV_per_Å2": {"Li": [5.8, 8.8, 8.8]}}, "PBEsol": {"mean_conductivity_at_300_K_without_free_carriers_W_per_m_K": {"pure": 221, "1e17 per cm³": 221, "1e18 per cm³": 219, "1e19 per cm³": 205, "1e20 per cm³": 149, "1e21 per cm³": 76.7}, "defects_per_cm3_that_lower_it_by": {"a tenth": 1.5e+19, "half": 3.3e+20}, "with_1e20_defects_per_cm3": {"fall_at_300_K_percent": 33, "added_thermal_resistivity_at_300_K_m_K_per_kW": 2.2, "conductivity_at_300_K_with_part_of_the_scattering_W_per_m_K": {"the change of the bonds alone, as if the guest had no mass": 151}, "other_conductivities_W_per_m_K": {"across c, at 300 K": {"pure": 220, "with_defects": 147}, "along c, at 300 K": {"pure": 223, "with_defects": 151}, "at 200 K": {"pure": 367, "with_defects": 240}, "at 400 K": {"pure": 157, "with_defects": 110}, "at 600 K": {"pure": 97.0, "with_defects": 73.0}, "with boundaries that limit free paths to 20 nm, at 300 K": {"pure": 20.6, "with_defects": 16.6}, "with boundaries that limit free paths to 100 nm, at 300 K": {"pure": 58.6, "with_defects": 39.0}, "with boundaries that limit free paths to 1000 nm, at 300 K": {"pure": 138, "with_defects": 83.4}}, "below_which_half_of_the_heat_is_carried_by_relaxation_times_at_300_K": {"frequency_THz": {"pure": 3.4}, "free_path_nm": {"pure": 350}}, "mean_scattering_rates_of_phonons_at_300_K_per_ns": {"1 THz": {"by_the_defects": 0.023, "by_their_bonds_alone": 0.022, "in_the_pure_crystal": 1.3}, "1.5 THz": {"by_the_defects": 0.12, "by_their_bonds_alone": 0.12, "in_the_pure_crystal": 2.4}, "2 THz": {"by_the_defects": 0.42, "by_their_bonds_alone": 0.4, "in_the_pure_crystal": 4.1}, "3 THz": {"by_the_defects": 2.8, "by_their_bonds_alone": 2.6, "in_the_pure_crystal": 13}, "4 THz": {"by_the_defects": 22, "by_their_bonds_alone": 20, "in_the_pure_crystal": 33}, "6 THz": {"by_the_defects": 56, "by_their_bonds_alone": 52, "in_the_pure_crystal": 29}}}, "lowest_resonance": "none up to 7.8 THz, below which over 90% of the pure crystal's heat is carried", "the_guest's_neighbours": [{"to": "3 N", "distance_Å": 1.95, "stretching_constant_eV_per_Å2": 2.7}, {"to": "3 Ga", "distance_Å": 2.31, "stretching_constant_eV_per_Å2": 4.3}, {"to": "3 Ga", "distance_Å": 2.39, "stretching_constant_eV_per_Å2": 3.4}, {"to": "3 N", "distance_Å": 2.58, "stretching_constant_eV_per_Å2": -0.8}], "principal_stiffnesses_against_moving_that_atom_alone_eV_per_Å2": {"Li": [5.7, 8.6, 8.6]}}}, "agreement": "At 300 K, 1e20 of these defects per cm³ lower the mean conductivity by 33% in r²SCAN, 32% in HSE06 and 33% in PBEsol. So the methods agree closely on the added resistivity, whose largest value is 1.10 times the smallest. None of them has a resonance in the range that was searched.", "structure": {"host": {"cell_in_Å": {"r²SCAN": {"a": 3.189, "c": 5.193}, "HSE06": {"a": 3.184, "c": 5.18}, "PBEsol": {"a": 3.181, "c": 5.182}}, "sites_in_r²SCAN": [["Ga", "2b", 0.3333, 0.6667, 0.0], ["N", "2b", 0.3333, 0.6667, 0.3768]], "starting_structure": "a calculated one from the Materials Project"}, "the_guest's_place_in_r²SCAN_as_fractions_of_the_cell": [0.999, 0.999, 0.231], "nearby_atoms_in_r²SCAN_in_Å_from_the_guest_with_x_along_a_and_y_in_the_plane_of_a_and_b": [["Li", 0.0, 0.0, 0.0], ["N", -1.57, -0.9, 0.74], ["N", 1.57, -0.9, 0.74], ["N", 0.0, 1.81, 0.74], ["Ga", -1.68, -0.97, -1.28], ["Ga", 1.68, -0.97, -1.28], ["Ga", 0.0, 1.94, -1.28], ["Ga", 0.0, -1.91, 1.45], ["Ga", -1.66, 0.96, 1.45], ["Ga", 1.66, 0.96, 1.45], ["N", 0.0, -1.82, -1.82], ["N", -1.58, 0.92, -1.83], ["N", 1.58, 0.92, -1.83]]}, "notes": {"on all the methods": ["These values are for this defect alone, spread at random, with no clusters or precipitates. The higher concentrations may be far more than the crystal can dissolve.", "A charged defect comes with free carriers or with other defects that balance its charge, and their own scattering is left out, as is any heat that carriers conduct. For a shallow dopant, the free carriers can scatter more than the dopant does.", "The charge's pull on the ions is included only within the supercell. In 16 tests in r²SCAN, carrying it on to 11 Å by Coulomb's law typically raised the added resistivity by about 10% (from −4 to +21%), so it's probably a little low here, unless other charges screen that pull. The rates at the lowest frequencies typically rose by half, and at most nearly threefold, while some others fell. In 56 more tests it moved the lowest resonance by over 10% in about a tenth, and at most by a factor of two.", "Spin–orbit coupling is left out.", "In r²SCAN, the added resistivity at 1e20 per cm³ changes by 1.5% without the finest mesh of wavevectors, by relaxation times, and by 0.68% if the second neighbours' own force constants come from the strain alone.", "The pure crystal's own force constants and scattering rates were calculated once beforehand, in 599 core-hours, which the runs below leave out.", "VASP prints its BRMIX warning once in a charged cell's first, rough run, since that starts from neutral atoms' density. That one is harmless."]}, "run_times": ["r²SCAN relaxation in VASP, 2 runs (73 to 193 atoms): 1,226 to 3,060 s each on 32 vCPUs (AMD EPYC).", "r²SCAN relaxation in VASP (73 atoms): 206 s on 16 vCPUs (Intel Xeon).", "r²SCAN force constants in VASP, 2 runs (73 atoms): 706 to 2,754 s each on 16 vCPUs (AMD EPYC).", "the change in the force constants, and the supercell's stability, 4 runs: 2 s each on 4 vCPUs (AMD EPYC).", "r²SCAN force constants in VASP, 4 runs (193 atoms): 2,770 to 3,318 s each on 32 vCPUs (AMD EPYC).", "the T-matrix, and the Boltzmann equation in phono3py, 3 runs: 187 to 193 s each on 16 vCPUs (Intel Xeon).", "the scattering's phase shifts, for any resonances, 3 runs: 55 to 78 s each on 16 vCPUs (AMD EPYC, Intel Xeon).", "HSE06 relaxation in VASP (73 atoms): 633 s on 32 vCPUs (Intel Xeon).", "HSE06 force constants in VASP, 4 runs (73 atoms): 1,249 to 1,770 s each on 32 vCPUs (AMD EPYC, Intel Xeon).", "PBEsol relaxation in VASP (73 atoms): 146 s on 16 vCPUs (Intel Xeon).", "PBEsol force constants in VASP (73 atoms): 1,098 s on 16 vCPUs (AMD EPYC)."]}